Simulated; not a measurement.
{"formula": "TcO3F", "space_group": "P2_1/c", "property": "band gap under pressure", "method": {"name": "r²SCAN+rVV10, from cells of slightly less and more volume with the shape and atoms relaxed, at 0 K", "program": "dft", "known_error": "In our tests of r²SCAN on nine mostly stiff crystals without moments, the gap's dE/d ln V was on average 1.0 eV from the measured one and its dE/dP 7 meV per GPa, though a soft crystal's error per GPa can be many times that."}, "notes": ["Its molecules, chains or layers are only weakly bound to one another, so the modulus, and any slope per GPa, is rough.", "The remaining notes are on the crystal's structure and ground state.", "The gap in r²SCAN+rVV10 is typically 20 to 30% too narrow, by our tests."], "caution": "Some of these results are doubtful; see the notes after them.", "structure": {"cell": {"a": 5.683, "b": 4.994, "c": 9.182, "beta": 93.9}, "sites": [["Tc", "4e", 0.1785, 0.0761, 0.3603], ["O", "4e", 0.0408, 0.215, 0.2049], ["O", "4e", 0.2923, 0.1607, 0.9512], ["O", "4e", 0.4092, 0.5928, 0.8053], ["F", "4e", 0.1579, 0.6388, 0.0455]], "relaxed_in": "r²SCAN+rVV10", "starting_structure": "a measured one from the Crystallography Open Database"}, "values": {"gap_slope_with_pressure_meV_per_GPa": -27.2, "gap_slope_with_log_volume_eV": 0.66, "least_direct_gap_slope_with_log_volume_eV": 0.88, "hydrostatic_bulk_modulus_GPa": 24.3}, "ground_state": {"method": "r²SCAN+rVV10", "program": "dft", "energy_above_hull_meV_per_atom": 0, "band_gap_eV": 2.88, "magnetic_order": "none"}, "notes_on_the_results": {"notes": ["With 2% less and more volume (steps of 0.02 in ln V), and the shape and atoms relaxed, the pressure changes by +0.52 and −0.45 GPa, which is a bulk modulus of 24.3 GPa. Each 1% of volume changes a by 0.43%, b by 0.44% and c by 0.12%, and the angles too.", "The r²SCAN+rVV10 gap changes by −15 meV when squeezed and by +11 meV when stretched, so dE/d ln V is 0.66 eV and dE/dP is −27.2 meV per GPa.", "The least direct gap changes by −19 meV when squeezed and by +17 meV when stretched, so its dE/d ln V is 0.88 eV and its dE/dP is −36.2 meV per GPa.", "A slope of under 1 eV in the volume is within the method's error, so even its sign is unsure."]}, "run_times": {"this_property": ["r²SCAN+rVV10 relaxation in a fixed cell, 9 runs (20 atoms, 150 k-points): from 12 s (1 step) to 34 s (7 steps) on 16 vCPUs (AMD EPYC), summing to 3.5 min.", "r²SCAN+rVV10 single point with band energies, 3 runs (20 atoms, 36 k-points): from 7 s (bands at 45 k-points) to 11 s (bands at 46 k-points) on 16 vCPUs (AMD EPYC), summing to 27 s.", "Together these used 64 vCPU-minutes."]}}